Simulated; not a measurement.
{"formula": "TiV", "space_group": "P4/nmm", "property": "magnetic ground state among collinear orders", "method": {"name": "r²SCAN", "program": "dft", "known_error": "On metals of V to Ni other than oxides and halides in our tests, it told rightly whether a magnet has a net moment or is an antiferromagnet in 82 of 96, made strong magnets' net moments 14% too large on average, and gave moments to 13 of 22 that have no magnetic order. Its competing phases and elements may have used any of our builds. Put on one zero, their energies agreed within 0.13 meV per atom in nine of ten, but about one magnetic run in fifty ended in another state."}, "notes": ["The moments are spins alone, and a site's is that within a sphere whose radius is about 0.4 of its atom's shortest bond.", "Plain r²SCAN's moments in the antiferromagnetic metals that we tested were about right where the measured ones are large, but 1 to 2 μB too high where those are about 2 μB or less. Plain r²SCAN also gives moments, small or large, to many metals that have no magnetic order.", "r²SCAN's large moments on V made several metals' volumes over 5% too large in our tests."], "caution": "Some of these results are doubtful; see the notes after them.", "structure": {"origin_choice": 2, "cell": {"a": 3.121, "c": 6.507}, "sites": [["Ti", "2c", 0.25, 0.25, 0.1399], ["V", "2c", 0.25, 0.25, 0.6137]], "relaxed_in": "r²SCAN", "starting_structure": "a calculated one from the Alexandria database"}, "values": {"magnetic_order": "antiferromagnetic", "kind_of_order_is_decided_in_this_method": true, "net_moment_μB_per_formula_unit": 0.0, "site_moments_μB": {"Ti": [0.47, -0.47], "V": [1.58, -1.58]}, "list_of_orders": [{"order": "the ground state's order (spins opposed in half of the V–V pairs at 2.66 Å, all of the Ti–V pairs at 3.08 Å, all at 3.42 Å and half of the V–V pairs at 5.49 Å)", "energy_meV_per_magnetic_atom": -134}, {"order": "spins opposed in half of the V–V pairs at 2.66 Å, all of the Ti–V pairs at 3.08 Å, none at 3.42 Å and half of the V–V pairs at 5.49 Å (0.2 μB on Ti)", "energy_meV_per_magnetic_atom": -124}, {"order": "spins opposed in all of the V–V pairs at 2.66 Å, all of the Ti–V pairs at 3.08 Å, all at 3.42 Å and all of the V–V pairs at 5.49 Å (0.3 μB on Ti)", "energy_meV_per_magnetic_atom": -60}, {"order": "parallel spins (0.9 μB on V)", "energy_meV_per_magnetic_atom": 0}]}, "ground_state": {"method": "r²SCAN", "program": "dft", "energy_above_hull_meV_per_atom": 44}, "notes_on_the_results": {"notes": ["By their coarse meshes of k-points, the list's energies can be several meV off.", "Spins are opposed in half of the V–V pairs at 2.66 Å and in all at 3.12 Å. The spins form alternating (110) layers, 2.2 Å apart.", "This is the lowest state found from 18 collinear starts. The list's distances and energies, per V, are from rougher runs with fewer k-points, on one structure close to the final one. With the two compared states relaxed and with the full k-points, this state lies 58 meV per V below the state without moments. The list leaves out further states, from −48 up.", "In its magnetic order, a distortion strains the crystal by up to 1.9%, which is averaged out in the structure that is given."]}}